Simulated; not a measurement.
{"formula": "ZrTe4", "space_group": "P4/mcc", "property": "shifts of the vibrations at Γ with pressure", "method": {"name": "harmonic modes at Γ, from force constants by displacements in r²SCAN+rVV10, in cells with 2% less and more volume, with the shape and atoms relaxed", "program": "The DFT code, with our own scripts for the modes and their slopes", "known_error": "In our only test on a metal, Sb, the slope was nearly twice the measured one, while in 14 insulators without moments, half of 62 measured slopes, all under 10 cm⁻¹ per GPa, were met within 0.4."}, "notes": ["A Grüneisen parameter is −d ln ν/d ln V, and a slope is that times the frequency over the bulk modulus, both at zero pressure and 0 K.", "In our tests, two codes' Grüneisen parameters differed by up to 0.15 for lines above 170 cm⁻¹, and mostly by up to 0.4 for those from 90 to 150, and none under 90 was compared. For a line near 90 cm⁻¹ that pressure softens fast, they were −5.9 and −4.4.", "In our tests on 20 non-magnetic metals in r²SCAN, 1.5 times the k-points along each axis changed the highest line's Grüneisen parameter by 3% or less in 18, and by 10 and 14% in the other two.", "The k-points can move a metal's low modes far: in our tests a denser mesh raised one by half in one metal, and made a large imaginary one real in another.", "The values leave out spin–orbit coupling."], "caution": "Some of these results are doubtful; see the notes after them.", "structure": {"cell": {"a": 6.582, "c": 7.273}, "sites": [["Zr", "2a", 0, 0, 0.25], ["Te", "8m", 0.141, 0.3336, 0]], "relaxed_in": "r²SCAN+rVV10", "starting_structure": "a calculated one, made by putting other elements into a structure from the Materials Project or the Crystallography Open Database and relaxing it with the learned potential PET-OMat"}, "values": {"highest_mode_slope_cm-1_per_GPa": 4.1, "highest_mode_gruneisen_parameter": 0.58, "least_gruneisen_parameter_of_modes_from_50_cm-1": -0.2, "modes": [{"frequency_cm-1": 61, "symmetry": "Eu", "allowed_in": "infrared", "gruneisen_parameter": 1.7, "slope_cm-1_per_GPa": 3.3, "kinetic_energy_and_motion": "Te 100%"}, {"frequency_cm-1": 82, "symmetry": "Eg", "allowed_in": "Raman", "gruneisen_parameter": 0.4, "slope_cm-1_per_GPa": 1.1, "kinetic_energy_and_motion": "Te 77%, Zr 23%"}, {"frequency_cm-1": 87, "symmetry": "Eu", "allowed_in": "infrared", "gruneisen_parameter": 1.1, "slope_cm-1_per_GPa": 3.1, "kinetic_energy_and_motion": "Te 91%; stretches Te–Te"}, {"frequency_cm-1": 88, "symmetry": "B1u", "allowed_in": "neither Raman nor infrared", "gruneisen_parameter": 0.8, "slope_cm-1_per_GPa": 2.1, "kinetic_energy_and_motion": "Te 100%"}, {"frequency_cm-1": 94, "symmetry": "B2u", "allowed_in": "neither Raman nor infrared", "gruneisen_parameter": 0.9, "slope_cm-1_per_GPa": 2.9, "kinetic_energy_and_motion": "Te 100%"}, {"frequency_cm-1": 95, "symmetry": "A2g", "allowed_in": "neither Raman nor infrared", "gruneisen_parameter": 0.5, "slope_cm-1_per_GPa": 1.4, "kinetic_energy_and_motion": "Te 91%; stretches Te–Te"}, {"frequency_cm-1": 101, "symmetry": "Eg", "allowed_in": "Raman", "gruneisen_parameter": -0.2, "slope_cm-1_per_GPa": -0.7, "kinetic_energy_and_motion": "Te 98%"}, {"frequency_cm-1": 105, "symmetry": "B2g", "allowed_in": "Raman", "gruneisen_parameter": 0.7, "slope_cm-1_per_GPa": 2.4, "kinetic_energy_and_motion": "Te 100%"}, {"frequency_cm-1": 112, "symmetry": "B1g", "allowed_in": "Raman", "gruneisen_parameter": -0.2, "slope_cm-1_per_GPa": -0.6, "kinetic_energy_and_motion": "Te 100%"}, {"frequency_cm-1": 112, "symmetry": "A1u", "allowed_in": "neither Raman nor infrared", "gruneisen_parameter": 0.9, "slope_cm-1_per_GPa": 3.3, "kinetic_energy_and_motion": "Te 100%"}, {"frequency_cm-1": 120, "symmetry": "A1g", "allowed_in": "Raman", "gruneisen_parameter": 0.3, "slope_cm-1_per_GPa": 1.3, "kinetic_energy_and_motion": "Te 100%; stretches Te–Te"}, {"frequency_cm-1": 121, "symmetry": "Eu", "allowed_in": "infrared", "gruneisen_parameter": 0.8, "slope_cm-1_per_GPa": 3.0, "kinetic_energy_and_motion": "Te 100%; stretches Te–Te"}, {"frequency_cm-1": 124, "symmetry": "A2u", "allowed_in": "infrared", "gruneisen_parameter": 0.5, "slope_cm-1_per_GPa": 2.0, "kinetic_energy_and_motion": "Zr 85%, Te 15%; stretches Zr–Te"}, {"frequency_cm-1": 138, "symmetry": "A2g", "allowed_in": "neither Raman nor infrared", "gruneisen_parameter": 0.9, "slope_cm-1_per_GPa": 4.2, "kinetic_energy_and_motion": "Te 99%; stretches Te–Te"}, {"frequency_cm-1": 149, "symmetry": "A1g", "allowed_in": "Raman", "gruneisen_parameter": 0.9, "slope_cm-1_per_GPa": 4.4, "kinetic_energy_and_motion": "Te 100%; stretches Te–Te"}, {"frequency_cm-1": 164, "symmetry": "B2g", "allowed_in": "Raman", "gruneisen_parameter": 1.2, "slope_cm-1_per_GPa": 6.4, "kinetic_energy_and_motion": "Te 100%; stretches Te–Te"}, {"frequency_cm-1": 166, "symmetry": "B1g", "allowed_in": "Raman", "gruneisen_parameter": 1.2, "slope_cm-1_per_GPa": 6.6, "kinetic_energy_and_motion": "Te 100%; stretches Te–Te"}, {"frequency_cm-1": 180, "symmetry": "Eg", "allowed_in": "Raman", "gruneisen_parameter": 0.93, "slope_cm-1_per_GPa": 5.4, "kinetic_energy_and_motion": "Zr 75%, Te 25%; stretches Zr–Te"}, {"frequency_cm-1": 202, "symmetry": "Eu", "allowed_in": "infrared", "gruneisen_parameter": 0.79, "slope_cm-1_per_GPa": 5.2, "kinetic_energy_and_motion": "Zr 75%, Te 25%; stretches Zr–Te"}, {"frequency_cm-1": 219, "symmetry": "A2g", "allowed_in": "neither Raman nor infrared", "gruneisen_parameter": 0.58, "slope_cm-1_per_GPa": 4.1, "kinetic_energy_and_motion": "Zr 90%; stretches Zr–Te"}], "bulk_modulus_GPa": 31, "percent_change_of_axes_for_1_percent_of_volume": {"a": 0.28, "c": 0.43}}, "ground_state": {"method": "r²SCAN+rVV10", "program": "dft", "energy_above_hull_meV_per_atom": 19, "magnetic_order": "none"}, "notes_on_the_results": {"notes": ["If it's really a metal, free electrons largely hide the infrared lines.", "A separate calculation of its harmonic spectrum, by frozen waves, found no imaginary mode at its own wavevectors."]}, "run_times": {"this_property": ["r²SCAN+rVV10 relaxation in a fixed cell, 7 runs (10 atoms, 288 k-points): from 11 s (3 steps) to 35 s (4 steps) on 16 vCPUs, summing to 2.3 min.", "r²SCAN+rVV10 finite-difference Γ-point phonons with their ground state, 3 runs (10 atoms, 288 k-points): 3.8 to 4.9 min each on 16 vCPUs (Intel Xeon), summing to 13 min.", "Together these used 4.2 vCPU-hours."]}}